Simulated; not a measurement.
{"material": "Pb(001) on ZnO(10−10) (wurtzite structure)", "family": "metal films on oxides and halides", "design": {"metal": "Pb(001)", "substrate": "ZnO(10-10)"}, "interface": "Pb(001) on ZnO(10−10) (wurtzite structure)", "metal_structure": "fcc", "model": "A clean film on a clean face, at 0 K. It is strained to a common cell with at least six of its atoms to a layer, and never to a smaller one or a multiple of that, even where the two lattices match, so it usually meets the face at many different sites. The work of adhesion is the work to part them, or twice the metal's surface energy if that is less. The contact angle follows from it by the Young–Dupré equation.", "method": "r²SCAN+rVV10 with PAW at 450 eV, in the DFT code. The learned potential PET-MAD searched for the face's reconstruction and the film's placing, and DFT relaxed the lowest that it found, with the ceramic's lower half held and the film's outer layers rigid. There is no dipole correction. Each material's crystal and surface energy, and an insulator's band edges, were calculated once beforehand, and aren't among this design's timed runs.", "check_against_measurements": {"summary": "The work of adhesion was compared with published wetting, mostly read at second hand (Harding 1970, Ogino 1973, Li 1992, Gladkikh 2015, and others). Nearly all is of liquid drops, whose works were divided by 0.78, the median ratio of the liquids' measured tensions to the calculated surface energies. On 46 pairs, changes were 0.73 J/m² off, against 0.84 for predicting none, but changes of substrate alone were no better than predicting none, and Fe, Co and Ni on silica came out about 1 J/m² too low. So the least change is supported only for a change of metal. A single contact angle, fitted to all pairs, does better, at 0.60. Pairs that reacted in the laboratory were left out, though some are allowed here, such as Ti on MgO. The angle was not scored, and the height and the barrier are unchecked. Three pairs that were found later, on Y₂O₃ and BaTiO₃, were missed by 0.4 to 0.6 J/m², and leave those figures nearly as they are. Only 16 of the listed crystals were compared, so the rest are unchecked, as are films of Sb, Bi and compounds.", "properties": {"work of adhesion": {"bar": "missed, with an error in a change of 0.73 J/m² where at most 0.45 was allowed, and 73% of signs right where 80% were needed", "least_change_taken_as_resolved": "0.8 J/m²"}}, "failed": {"a work of adhesion's change between two substrates": "an error in a change of 0.68 J/m², against a bar of 0.45 and 0.60 for predicting no change"}}, "warnings": ["A barrier below about 1 eV may be no barrier at all, since r²SCAN's Fermi level stops near its own conduction edge, which lies up to 0.8 eV below HSE06's."], "caution": "Some of these results are doubtful; see the notes after them.", "work_of_adhesion_J_per_m2": 0.77, "work_to_part_J_per_m2": 0.77, "work_to_part_before_sides_relax_J_per_m2": 1.07, "work_to_part_by_PET_MAD_J_per_m2": 0.52, "given_back_as_sides_relax_J_per_m2": {"film": 0.1, "ceramic": 0.2}, "contact_angle_degrees": 49, "metal_surface_energy_J_per_m2": 0.47, "ceramic_surface_energy_mean_of_both_faces_J_per_m2": 1.3, "first_layer_above_highest_ceramic_atom_angstrom": 2.4, "first_layer_to_nearest_ceramic_atom": {"Pb–Zn": {"least_angstrom": 2.81, "mean_angstrom": 3.04, "film_atoms": 11, "film_atoms_near_the_least": 9, "near_means_within_angstrom": 0.35}, "Pb–O": {"least_angstrom": 2.45, "mean_angstrom": 2.97, "film_atoms": 11, "film_atoms_near_the_least": 5, "near_means_within_angstrom": 0.35}}, "in_the_top_angstrom_of_a_cell_of_the_bare_face": "2 O and 2 Zn", "area_angstrom2": 134.1, "film_principal_strains": [0.0241, -0.0302], "angle_as_laid_between_film_shortest_in_plane_bond_and_face_shortest_repeat_degrees": 32.8, "k_mesh": [3, 2, 1], "electron_barrier_with_HSE06_edges_eV": -0.03, "ceramic_HSE06_gap_on_its_mesh_eV": 2.56, "barrier_range_over_the_middle_atoms_eV": 0.4, "barrier_definition": "The bulk's HSE06 conduction edge, lined up on the electrostatic potential at the slab's middle atoms, less the slab's r²SCAN+rVV10 Fermi level. The range is the span of those atoms' line-ups. That span is between single sites of a thin, relaxed slab, and isn't the mean's error. In 173 test designs the innermost atoms alone moved the mean by at most about 0.25 eV.", "bulk_HSE06_and_r2SCAN_edges_seconds_on_16_CPUs": 14, "structure_relaxed_by_PET_MAD": {"cell_angstrom": [[3.225, 10.391, 0.0], [-12.901, 0.0, 0.0], [0.0, 0.0, 27.661]], "elements": ["Zn", "Zn", "Zn", "Zn", "Zn", "Zn", "Zn", "Zn", "O", "O", "O", "O", "O", "O", "O", "O", "Zn", "Zn", "Zn", "Zn", "Zn", "Zn", "Zn", "Zn", "O", "O", "O", "O", "O", "O", "O", "O", "Zn", "Zn", "Zn", "Zn", "Zn", "Zn", "Zn", "Zn", "O", "O", "O", "O", "O", "O", "O", "O", "Zn", "Zn", "Zn", "Zn", "Zn", "Zn", "Zn", "Zn", "O", "O", "O", "O", "O", "O", "O", "O", "Zn", "Zn", "Zn", "Zn", "Zn", "Zn", "Zn", "Zn", "O", "O", "O", "O", "O", "O", "O", "O", "Zn", "Zn", "Zn", "Zn", "Zn", "Zn", "Zn", "Zn", "O", "O", "O", "O", "O", "O", "O", "O", "Pb", "Pb", "Pb", "Pb", "Pb", "Pb", "Pb", "Pb", "Pb", "Pb", "Pb", "Pb", "Pb", "Pb", "Pb", "Pb", "Pb", "Pb", "Pb", "Pb", "Pb", "Pb", "Pb", "Pb", "Pb", "Pb", "Pb", "Pb", "Pb", "Pb", "Pb", "Pb", "Pb", "Pb", "Pb", "Pb", "Pb", "Pb", "Pb", "Pb", "Pb", "Pb", "Pb", "Pb"], "positions_angstrom": [[-6.453, 0.166, 5.77], [-6.453, 5.362, 5.77], [-3.228, 0.166, 5.77], [-3.228, 5.362, 5.77], [-0.003, 0.166, 5.77], [-0.003, 5.362, 5.77], [-9.678, 0.166, 5.77], [-9.678, 5.362, 5.77], [-6.45, 1.986, 5.5], [-6.45, 7.181, 5.5], [-3.225, 1.986, 5.5], [-3.225, 7.181, 5.5], [0.0, 1.986, 5.5], [0.0, 7.181, 5.5], [-9.675, 1.986, 5.5], [-9.675, 7.181, 5.5], [-8.062, 2.583, 6.318], [-8.062, 7.779, 6.318], [-4.837, 2.583, 6.318], [-4.837, 7.779, 6.318], [-1.612, 2.583, 6.318], [-1.612, 7.779, 6.318], [-11.287, 2.583, 6.318], [1.614, 7.779, 6.318], [-8.066, 4.55, 6.381], [-8.066, 9.746, 6.381], [-4.84, 4.55, 6.381], [-4.84, 9.746, 6.381], [-1.615, 4.55, 6.381], [-1.615, 9.746, 6.381], [-11.291, 4.55, 6.381], [1.61, 9.746, 6.381], [-8.063, 0.002, 8.28], [-8.063, 5.197, 8.28], [-4.838, 0.002, 8.28], [-4.838, 5.197, 8.28], [-1.613, 0.002, 8.28], [-1.613, 5.197, 8.28], [-11.288, 0.002, 8.28], [1.612, 5.197, 8.28], [-8.063, 1.973, 8.28], [-8.063, 7.169, 8.28], [-4.838, 1.973, 8.28], [-4.838, 7.169, 8.28], [-1.613, 1.973, 8.28], [-1.613, 7.169, 8.28], [-11.288, 1.973, 8.28], [1.612, 7.169, 8.28], [-6.45, 2.603, 9.162], [-6.442, 7.806, 9.147], [-3.224, 2.591, 9.179], [-3.224, 7.767, 9.181], [-0.008, 2.608, 9.156], [0.002, 7.798, 9.18], [-9.671, 2.611, 9.145], [-9.685, 7.784, 9.157], [-6.454, 4.573, 9.18], [-6.449, 9.777, 9.218], [-3.223, 4.572, 9.197], [-3.225, 9.745, 9.158], [-0.001, 4.583, 9.22], [-0.002, 9.78, 9.237], [-9.676, 4.585, 9.226], [-9.675, 9.762, 9.207], [-3.234, 10.41, 10.984], [-6.427, 5.203, 11.046], [-0.025, 10.398, 11.133], [-3.266, 5.2, 11.073], [3.21, 10.386, 11.076], [-0.004, 5.216, 11.105], [-6.39, 10.372, 11.118], [-9.7, 5.184, 11.133], [-6.454, 1.994, 11.085], [-6.42, 7.186, 11.069], [-3.223, 1.985, 11.092], [-3.213, 7.186, 11.107], [-0.034, 1.972, 11.075], [0.014, 7.197, 11.106], [-9.662, 1.958, 11.05], [-9.718, 7.17, 11.083], [-8.073, 2.625, 11.963], [-8.067, 7.848, 11.759], [-4.841, 2.704, 11.922], [-4.824, 7.854, 12.004], [-1.625, 2.656, 11.998], [-1.605, 7.876, 11.949], [-11.286, 2.659, 11.778], [1.609, 7.862, 12.043], [-8.041, 4.574, 11.978], [-8.054, 9.76, 11.967], [-4.857, 4.607, 11.971], [-4.769, 9.791, 12.013], [-1.636, 4.589, 12.01], [-1.675, 9.805, 12.015], [-11.314, 4.55, 12.003], [1.614, 9.805, 12.047], [-5.961, 12.323, 14.604], [4.056, 14.173, 14.509], [1.842, 11.058, 14.227], [-0.967, 13.102, 14.684], [-4.032, 15.195, 14.282], [-6.828, 17.132, 14.593], [1.098, 15.833, 14.237], [-1.899, 17.855, 14.755], [-8.016, 9.586, 14.42], [3.009, 18.661, 14.623], [-3.098, 10.289, 14.102], [-5.513, 9.958, 16.896], [-8.521, 11.825, 17.005], [2.378, 8.99, 16.941], [-0.6, 10.747, 16.862], [-3.478, 12.73, 16.905], [-6.407, 14.66, 16.883], [1.498, 13.608, 16.902], [-1.437, 15.504, 16.949], [-4.361, 17.515, 16.998], [3.509, 16.462, 16.958], [0.559, 18.376, 16.936], [-6.006, 12.266, 19.684], [3.963, 14.155, 19.684], [1.91, 11.321, 19.684], [-1.022, 13.21, 19.684], [-3.954, 15.1, 19.684], [-6.886, 16.989, 19.684], [1.031, 16.044, 19.684], [-1.901, 17.934, 19.684], [-8.058, 9.432, 19.684], [3.083, 18.878, 19.684], [-3.074, 10.376, 19.684], [-5.566, 9.904, 22.161], [-8.498, 11.793, 22.161], [2.35, 8.959, 22.161], [-0.582, 10.849, 22.161], [-3.514, 12.738, 22.161], [-6.446, 14.627, 22.161], [1.471, 13.683, 22.161], [-1.461, 15.572, 22.161], [-4.393, 17.461, 22.161], [3.523, 16.516, 22.161], [0.591, 18.406, 22.161]]}, "structure_relaxed_by_DFT": {"cell_angstrom": [[3.225, 10.391, 0.0], [-12.901, 0.0, 0.0], [0.0, 0.0, 27.661]], "elements": ["Zn", "Zn", "Zn", "Zn", "Zn", "Zn", "Zn", "Zn", "O", "O", "O", "O", "O", "O", "O", "O", "Zn", "Zn", "Zn", "Zn", "Zn", "Zn", "Zn", "Zn", "O", "O", "O", "O", "O", "O", "O", "O", "Zn", "Zn", "Zn", "Zn", "Zn", "Zn", "Zn", "Zn", "O", "O", "O", "O", "O", "O", "O", "O", "Zn", "Zn", "Zn", "Zn", "Zn", "Zn", "Zn", "Zn", "O", "O", "O", "O", "O", "O", "O", "O", "Zn", "Zn", "Zn", "Zn", "Zn", "Zn", "Zn", "Zn", "O", "O", "O", "O", "O", "O", "O", "O", "Zn", "Zn", "Zn", "Zn", "Zn", "Zn", "Zn", "Zn", "O", "O", "O", "O", "O", "O", "O", "O", "Pb", "Pb", "Pb", "Pb", "Pb", "Pb", "Pb", "Pb", "Pb", "Pb", "Pb", "Pb", "Pb", "Pb", "Pb", "Pb", "Pb", "Pb", "Pb", "Pb", "Pb", "Pb", "Pb", "Pb", "Pb", "Pb", "Pb", "Pb", "Pb", "Pb", "Pb", "Pb", "Pb", "Pb", "Pb", "Pb", "Pb", "Pb", "Pb", "Pb", "Pb", "Pb", "Pb", "Pb"], "positions_angstrom": [[-6.453, 0.166, 5.77], [-6.453, 5.362, 5.77], [-3.228, 0.166, 5.77], [-3.228, 5.362, 5.77], [-0.003, 0.166, 5.77], [-0.003, 5.362, 5.77], [-9.678, 0.166, 5.77], [-9.678, 5.362, 5.77], [-6.45, 1.986, 5.5], [-6.45, 7.181, 5.5], [-3.225, 1.986, 5.5], [-3.225, 7.181, 5.5], [0.0, 1.986, 5.5], [0.0, 7.181, 5.5], [-9.675, 1.986, 5.5], [-9.675, 7.181, 5.5], [-8.062, 2.583, 6.318], [-8.062, 7.779, 6.318], [-4.837, 2.583, 6.318], [-4.837, 7.779, 6.318], [-1.612, 2.583, 6.318], [-1.612, 7.779, 6.318], [-11.287, 2.583, 6.318], [1.614, 7.779, 6.318], [-8.066, 4.55, 6.381], [-8.066, 9.746, 6.381], [-4.84, 4.55, 6.381], [-4.84, 9.746, 6.381], [-1.615, 4.55, 6.381], [-1.615, 9.746, 6.381], [-11.291, 4.55, 6.381], [1.61, 9.746, 6.381], [-8.063, 0.002, 8.28], [-8.063, 5.197, 8.28], [-4.838, 0.002, 8.28], [-4.838, 5.197, 8.28], [-1.613, 0.002, 8.28], [-1.613, 5.197, 8.28], [-11.288, 0.002, 8.28], [1.612, 5.197, 8.28], [-8.063, 1.973, 8.28], [-8.063, 7.169, 8.28], [-4.838, 1.973, 8.28], [-4.838, 7.169, 8.28], [-1.613, 1.973, 8.28], [-1.613, 7.169, 8.28], [-11.288, 1.973, 8.28], [1.612, 7.169, 8.28], [-6.452, 2.6, 9.172], [-6.447, 7.803, 9.165], [-3.222, 2.584, 9.19], [-3.222, 7.766, 9.19], [-0.005, 2.604, 9.174], [0.002, 7.795, 9.192], [-9.671, 2.605, 9.165], [-9.682, 7.782, 9.175], [-6.452, 4.568, 9.156], [-6.448, 9.773, 9.193], [-3.224, 4.565, 9.178], [-3.225, 9.742, 9.14], [-0.004, 4.58, 9.204], [-0.002, 9.778, 9.221], [-9.675, 4.58, 9.201], [-9.678, 9.76, 9.185], [-3.235, 10.398, 10.984], [-6.425, 5.198, 11.036], [-0.024, 10.382, 11.145], [-3.255, 5.188, 11.07], [3.203, 10.372, 11.076], [-0.002, 5.207, 11.116], [-6.4, 10.366, 11.114], [-9.695, 5.178, 11.127], [-6.451, 1.981, 11.064], [-6.441, 7.178, 11.062], [-3.215, 1.969, 11.08], [-3.206, 7.172, 11.09], [-0.015, 1.957, 11.066], [0.006, 7.184, 11.084], [-9.66, 1.951, 11.045], [-9.712, 7.164, 11.068], [-8.061, 2.611, 11.964], [-8.077, 7.81, 11.857], [-4.838, 2.689, 11.9], [-4.826, 7.858, 11.945], [-1.611, 2.641, 11.979], [-1.607, 7.852, 11.978], [-11.275, 2.656, 11.813], [1.602, 7.854, 12.007], [-8.035, 4.558, 11.944], [-8.058, 9.744, 11.93], [-4.853, 4.594, 11.946], [-4.776, 9.78, 11.984], [-1.635, 4.568, 12.001], [-1.68, 9.79, 11.999], [-11.304, 4.552, 11.978], [1.612, 9.789, 12.041], [-5.881, 12.308, 14.586], [3.993, 14.075, 14.542], [1.817, 11.089, 14.267], [-1.062, 13.118, 14.666], [-4.003, 15.172, 14.253], [-6.733, 17.169, 14.513], [1.065, 15.86, 14.23], [-1.926, 17.86, 14.709], [-7.998, 9.635, 14.379], [2.995, 18.559, 14.557], [-3.029, 10.285, 14.123], [-5.52, 9.957, 16.834], [-8.607, 11.824, 16.957], [2.422, 8.956, 16.858], [-0.596, 10.714, 16.738], [-3.466, 12.723, 16.898], [-6.408, 14.664, 16.747], [1.465, 13.611, 16.851], [-1.46, 15.534, 16.891], [-4.364, 17.511, 16.929], [3.451, 16.428, 16.855], [0.547, 18.411, 16.861], [-5.997, 12.257, 19.535], [3.971, 14.146, 19.535], [1.919, 11.313, 19.535], [-1.013, 13.202, 19.535], [-3.945, 15.091, 19.535], [-6.877, 16.98, 19.535], [1.039, 16.036, 19.535], [-1.893, 17.925, 19.535], [-8.05, 9.423, 19.535], [3.092, 18.87, 19.535], [-3.065, 10.368, 19.535], [-5.558, 9.896, 22.012], [-8.49, 11.785, 22.012], [2.359, 8.951, 22.012], [-0.573, 10.84, 22.012], [-3.505, 12.73, 22.012], [-6.437, 14.619, 22.012], [1.479, 13.674, 22.012], [-1.453, 15.564, 22.012], [-4.385, 17.453, 22.012], [3.532, 16.508, 22.012], [0.6, 18.397, 22.012]]}, "notes_on_the_results": {"known_limit": "The size of a negative barrier is unsure. Such a value says only that this method finds no barrier, with r²SCAN+rVV10's Fermi level above even HSE06's bulk conduction edge. Electrons can then enter the ceramic and bend its bands over 1 to 3 nm, so the value depends on the depth at which it's read, which here is the middle of a thin slab. On TiO₂ and titanates, and less so on NaTaO₃ and WO₃, a negative value may come more from the line-up than from bending, as it depends on which atoms place the edge. Which atoms place the edge correctly wasn't established."}, "run_times": ["search of a film's placings with PET-MAD (140 atoms): 49 s on 16 vCPUs (Intel Xeon).", "r²SCAN+rVV10 relaxation of a slab, 5 runs (44 to 140 atoms): 46 to 256 s each on 16 vCPUs (AMD EPYC, Intel Xeon).", "r²SCAN+rVV10 levels of a slab (140 atoms): 130 s on 16 vCPUs (AMD EPYC)."]}